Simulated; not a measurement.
{"material": "amorphous Dy₀.₇Zr₀.₃O₁.₄₁N₀.₁₆ on InSb", "family": "amorphous insulators on silicon, germanium and other cubic channels", "design": {"channel": "InSb", "host": "Dy", "guest": "Zr", "share": 0.3, "nitrogen": 0.1}, "what": "one cell of amorphous Dy₀.₇Zr₀.₃O₁.₄₁N₀.₁₆", "formula": "Dy28Zr12N6O57", "method": "Quenched from the melt with the learned potential PET-MAD, which also gave the vibrations, and relaxed with its cell in r²SCAN (our DFT code). The gap with vibrations is from one snapshot, so its difference from the gap at rest is noisy. A gap is at Γ. It passes over one filled level for every 20 anions, and up to as many empty ones that are spread over fewer than ten atoms. The optical permittivity is from r²SCAN in VASP.", "check_against_measurements": {"summary": "This method failed its check, against internal photoemission from one group on 12 channels and photoemission from seven groups on silicon. Between channels, a change in the insulator's conduction edge over the channel's valence edge was 0.68 eV off (root mean square), where 0.5 was allowed and predicting no change gives 0.70. A change of insulator was 0.69 eV off for electrons, against 0.64, and 0.87 for holes, against 0.92. Without silica, both were about twice as far off as predicting no change. Against internal photoemission, the conduction edges of insulators other than silica lay 0.5 eV too low on silicon, on average, and 0.5 eV too high on germanium. Barriers for holes were 0.7 eV too high on average, and Al₂O₃'s and HfO₂'s on silicon 0.9 to 2.3 eV too high. Nine of the alloy channels weren't compared, SiGe among them. The channel's gap, which the barrier for electrons subtracts, is unchecked, as are the density, the permittivity and the bonds.", "properties": {}}, "known_limit": "Where our DFT code holds a lanthanide's 4f shell in the core, it uses pslibrary's PAW files with an added f projector. That projector was set by agreement with VASP, so a repeat in VASP isn't wholly independent.", "caveats": ["The learned potential treated Dy as Y. DFT has Dy with its 4f shell in the core, so the edges leave out any 4f levels.", "By our own rule, a cell is partly crystallised if its cations' strongest Bragg peak is over half a perfect crystal's. Glassy ones have 0.15 to 0.4 of it, and some lie between.", "The hybrid's gaps of these glasses can miss those of real films by about 2 eV either way. Silica's is 9.9 eV against a measured 8.9 (Afanas'ev and Stesmans, 2000)."], "quench_ps": 13.8, "partly_crystallised": true, "density_g_cm3": 7.334, "optical_permittivity_zz": 4.309, "gap_ev": {"r2scan": 3.369, "hse06": 4.201, "dielectric_dependent_pbe0": 4.79, "dielectric_dependent_pbe0_with_vibrations": 4.623}, "cations": {"Dy": {"anions_around": 6.143, "median_bond_angstrom": 2.281}, "Zr": {"anions_around": 6.0, "median_bond_angstrom": 2.125}}, "largest_force_left_ev_angstrom": 0.02, "structure_from_learned_potential": {"lattice_angstrom": [[11.574, 0.0, 0.0], [0.0, 11.574, 0.0], [0.0, 0.0, 11.574]], "sites_fractional": [["Dy", 0.7758, 0.372, 0.1116], ["O", 0.8939, 0.0883, 0.0749], ["Dy", 0.2303, 0.2108, 0.2988], ["Zr", 0.8415, 0.6599, 0.0931], ["Dy", 0.6813, 0.9139, 0.2121], ["Zr", 0.4557, 0.0717, 0.4476], ["O", 0.1039, 0.8505, 0.3095], ["O", 0.6246, 0.169, 0.8146], ["O", 0.4331, 0.9015, 0.1016], ["O", 0.653, 0.9865, 0.0356], ["O", 0.3368, 0.6953, 0.787], ["O", 0.5703, 0.9234, 0.7804], ["Dy", 0.7768, 0.4206, 0.424], ["O", 0.8053, 0.3117, 0.9239], ["Dy", 0.5263, 0.3201, 0.905], ["O", 0.7088, 0.2972, 0.5564], ["O", 0.1114, 0.111, 0.9119], ["Dy", 0.238, 0.2213, 0.0053], ["O", 0.6231, 0.4128, 0.7653], ["Dy", 0.7045, 0.1602, 0.3903], ["Dy", 0.3206, 0.8062, 0.9637], ["Dy", 0.6298, 0.887, 0.5989], ["Zr", 0.7664, 0.2697, 0.7244], ["O", 0.133, 0.1575, 0.1504], ["O", 0.2979, 0.1499, 0.4717], ["O", 0.2448, 0.2944, 0.7999], ["Zr", 0.259, 0.2604, 0.6304], ["O", 0.8273, 0.5296, 0.2095], ["O", 0.3453, 0.6761, 0.3843], ["Zr", 0.3954, 0.8188, 0.2551], ["Zr", 0.1768, 0.0118, 0.7899], ["Dy", 0.278, 0.5185, 0.0917], ["O", 0.8782, 0.2457, 0.4014], ["Zr", 0.8296, 0.6885, 0.5737], ["Dy", 0.0417, 0.6789, 0.8627], ["Dy", 0.4924, 0.0824, 0.0955], ["O", 0.5971, 0.2724, 0.0713], ["O", 0.8111, 0.0237, 0.3052], ["O", 0.0949, 0.3069, 0.5907], ["Dy", 0.9079, 0.8726, 0.3744], ["Dy", 0.9788, 0.1679, 0.543], ["O", 0.3913, 0.4498, 0.9464], ["Dy", 0.0114, 0.9649, 0.9978], ["O", 0.8473, 0.9459, 0.8926], ["N", 0.7192, 0.6606, 0.9691], ["Dy", 0.2985, 0.4965, 0.7843], ["O", 0.7383, 0.7985, 0.4576], ["O", 0.1865, 0.6603, 0.984], ["O", 0.1843, 0.8964, 0.053], ["N", 0.3377, 0.4176, 0.5954], ["Zr", 0.1441, 0.7036, 0.4194], ["Dy", 0.769, 0.1108, 0.9436], ["O", 0.3462, 0.9545, 0.3572], ["O", 0.9175, 0.6162, 0.7121], ["N", 0.7719, 0.8019, 0.6995], ["O", 0.7095, 0.5684, 0.5295], ["O", 0.8931, 0.3923, 0.7308], ["Dy", 0.5049, 0.3331, 0.2485], ["O", 0.2227, 0.8152, 0.5534], ["O", 0.3367, 0.9374, 0.8087], ["O", 0.5571, 0.7792, 0.2852], ["Dy", 0.0339, 0.4804, 0.6153], ["Dy", 0.7768, 0.5327, 0.8259], ["O", 0.3737, 0.4631, 0.2424], ["N", 0.1231, 0.6152, 0.2575], ["O", 0.3715, 0.2135, 0.1665], ["O", 0.4245, 0.9725, 0.603], ["O", 0.5074, 0.2393, 0.4162], ["O", 0.1883, 0.3826, 0.3535], ["Dy", 0.5651, 0.6575, 0.4325], ["O", 0.9795, 0.7281, 0.4843], ["Dy", 0.0108, 0.3786, 0.9048], ["Dy", 0.0226, 0.4558, 0.2849], ["O", 0.62, 0.0508, 0.5153], ["Dy", 0.5249, 0.359, 0.5795], ["N", 0.8651, 0.1308, 0.7113], ["Dy", 0.9594, 0.1552, 0.2353], ["O", 0.415, 0.144, 0.9228], ["O", 0.1769, 0.5662, 0.5154], ["O", 0.1542, 0.0834, 0.6371], ["Dy", 0.913, 0.9396, 0.7086], ["O", 0.8249, 0.7937, 0.2077], ["O", 0.1139, 0.5107, 0.7935], ["Zr", 0.3586, 0.8105, 0.6583], ["O", 0.0826, 0.118, 0.3788], ["O", 0.924, 0.5365, 0.9591], ["O", 0.155, 0.3881, 0.0305], ["O", 0.506, 0.4784, 0.4267], ["Zr", 0.1274, 0.7521, 0.1449], ["O", 0.5001, 0.7459, 0.5818], ["N", 0.0727, 0.8788, 0.8112], ["Dy", 0.6984, 0.8356, 0.8863], ["O", 0.692, 0.3294, 0.2794], ["O", 0.5603, 0.0566, 0.2805], ["Dy", 0.1786, 0.9858, 0.4691], ["O", 0.4388, 0.2014, 0.6623], ["O", 0.9839, 0.7622, 0.038], ["O", 0.9717, 0.9707, 0.5256], ["Zr", 0.477, 0.0699, 0.7701], ["O", 0.9424, 0.3281, 0.1655], ["O", 0.3125, 0.7146, 0.1435], ["Zr", 0.3158, 0.4941, 0.4188], ["O", 0.9408, 0.4923, 0.4502]]}, "structure_after_r2scan": {"lattice_angstrom": [[11.904, -0.012, 0.247], [-0.012, 12.099, -0.564], [0.247, -0.564, 10.47]], "sites_fractional": [["Dy", 0.7543, 0.3913, 0.1088], ["O", 0.9045, 0.0737, 0.0984], ["Dy", 0.2298, 0.2571, 0.3319], ["Zr", 0.8173, 0.6608, 0.0846], ["Dy", 0.6755, 0.9075, 0.2037], ["Zr", 0.4464, 0.0796, 0.4467], ["O", 0.1073, 0.8422, 0.311], ["O", 0.629, 0.1718, 0.8276], ["O", 0.4464, 0.8807, 0.0943], ["O", 0.6523, 0.9957, 0.0274], ["O", 0.378, 0.6975, 0.7429], ["O", 0.5754, 0.9239, 0.7512], ["Dy", 0.8029, 0.3939, 0.4275], ["O", 0.8274, 0.2829, 0.9383], ["Dy", 0.5032, 0.3199, 0.893], ["O", 0.6977, 0.2924, 0.5642], ["O", 0.1371, 0.0544, 0.9409], ["Dy", 0.2374, 0.1924, 0.0052], ["O", 0.6277, 0.4065, 0.7823], ["Dy", 0.6934, 0.1555, 0.408], ["Dy", 0.3368, 0.7924, 0.9488], ["Dy", 0.6679, 0.8934, 0.5503], ["Zr", 0.7647, 0.2586, 0.7378], ["O", 0.1276, 0.2724, 0.1627], ["O", 0.2942, 0.1555, 0.4788], ["O", 0.1907, 0.2797, 0.8458], ["Zr", 0.2545, 0.2562, 0.6594], ["O", 0.7309, 0.5644, 0.2103], ["O", 0.3428, 0.7037, 0.4248], ["Zr", 0.4087, 0.801, 0.2627], ["Zr", 0.1877, 0.9673, 0.7691], ["Dy", 0.2824, 0.5165, 0.0861], ["O", 0.8753, 0.2194, 0.4175], ["Zr", 0.8452, 0.6679, 0.5527], ["Dy", 0.0461, 0.6731, 0.8433], ["Dy", 0.4789, 0.0548, 0.0932], ["O", 0.5766, 0.3461, 0.0736], ["O", 0.7592, 0.9756, 0.38], ["O", 0.1072, 0.2936, 0.5908], ["Dy", 0.9114, 0.8643, 0.3611], ["Dy", 0.9836, 0.1603, 0.5632], ["O", 0.3727, 0.4525, 0.9118], ["Dy", 0.0094, 0.9289, 0.0096], ["O", 0.8569, 0.9332, 0.8918], ["N", 0.721, 0.6809, 0.9433], ["Dy", 0.287, 0.5393, 0.767], ["O", 0.7666, 0.7485, 0.4141], ["O", 0.212, 0.6525, 0.9436], ["O", 0.1893, 0.867, 0.0627], ["N", 0.3247, 0.4121, 0.5911], ["Zr", 0.1483, 0.7226, 0.454], ["Dy", 0.789, 0.099, 0.9423], ["O", 0.3539, 0.9485, 0.3482], ["O", 0.9186, 0.6053, 0.7071], ["N", 0.7835, 0.8067, 0.6704], ["O", 0.7153, 0.5492, 0.5397], ["O", 0.8916, 0.3755, 0.7056], ["Dy", 0.4981, 0.3354, 0.2601], ["O", 0.2205, 0.8563, 0.5731], ["O", 0.3413, 0.9142, 0.8076], ["O", 0.5696, 0.7679, 0.2613], ["Dy", 0.0478, 0.4645, 0.5916], ["Dy", 0.7684, 0.5314, 0.8008], ["O", 0.3348, 0.43, 0.252], ["N", 0.1579, 0.6213, 0.285], ["O", 0.3673, 0.1946, 0.1872], ["O", 0.3991, 0.9914, 0.6015], ["O", 0.5058, 0.2397, 0.4287], ["O", 0.1582, 0.4195, 0.4056], ["Dy", 0.6178, 0.6326, 0.3864], ["O", 0.9849, 0.7591, 0.5085], ["Dy", 0.0154, 0.3833, 0.9025], ["Dy", 0.0518, 0.4646, 0.257], ["O", 0.5903, 0.0706, 0.5569], ["Dy", 0.5227, 0.372, 0.5841], ["N", 0.8529, 0.1139, 0.7164], ["Dy", 0.9716, 0.194, 0.2322], ["O", 0.4134, 0.1342, 0.9225], ["O", 0.1831, 0.6044, 0.5761], ["O", 0.1519, 0.0847, 0.6515], ["Dy", 0.9282, 0.9208, 0.6908], ["O", 0.8377, 0.8264, 0.1674], ["O", 0.1046, 0.4978, 0.7875], ["Zr", 0.387, 0.8122, 0.6164], ["O", 0.0971, 0.1312, 0.3545], ["O", 0.8712, 0.5113, 0.9738], ["O", 0.1089, 0.4707, 0.0558], ["O", 0.4935, 0.4878, 0.4195], ["Zr", 0.1412, 0.731, 0.1441], ["O", 0.5346, 0.7751, 0.5226], ["N", 0.0697, 0.854, 0.8035], ["Dy", 0.6996, 0.8428, 0.8642], ["O", 0.6857, 0.314, 0.2896], ["O", 0.5607, 0.0521, 0.2834], ["Dy", 0.1791, 0.9967, 0.4441], ["O", 0.4322, 0.2328, 0.6961], ["O", 0.9957, 0.72, 0.044], ["O", 0.9886, 0.9825, 0.5029], ["Zr", 0.4981, 0.0695, 0.7479], ["O", 0.9006, 0.3634, 0.2239], ["O", 0.3292, 0.6961, 0.1377], ["Zr", 0.3081, 0.5148, 0.4367], ["O", 0.9395, 0.5211, 0.4411]]}, "run_times": ["r²SCAN and HSE06 on the channel's crystal in our DFT code (8 atoms): 59 s on 16 vCPUs (AMD EPYC).", "melt, quench and vibrations of the glass with PET-MAD, 6 runs (103 atoms): 1,175 to 1,328 s each on 4 vCPUs (Intel Xeon).", "r²SCAN relaxation of the glass in our DFT code, 6 runs (103 atoms): 231 to 883 s each on 16 vCPUs (AMD EPYC, Intel Xeon).", "levels of the glass in our DFT code, once with HSE06 and twice with dielectric-dependent PBE0, 6 runs (103 atoms): 333 to 841 s each on 16 vCPUs (AMD EPYC, Intel Xeon).", "melt and quench of the insulator on the channel with PET-MAD, 10 runs (272 atoms): 705 to 1,383 s each on 16 vCPUs (AMD EPYC, Intel Xeon).", "r²SCAN relaxation of the stack in our DFT code, 10 runs (272 atoms): 564 to 2,180 s each on 16 vCPUs (Intel Xeon)."]}